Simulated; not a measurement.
{"formula": "SnS2", "space_group": "P6_3mc", "property": "spontaneous polarisation and its reversal", "method": {"name": "r²SCAN+rVV10, by the Berry phase along a path from a relaxed non-polar structure, at 0 K", "program": "The DFT code, with our own scripts for that structure, the path, the branch and the barrier", "known_error": "In our tests on 22 ferroelectric phases, the polarisation at 0 K was typically 28% from the one measured at finite temperature and usually too high, by half or more in all five with barriers under 5 meV per atom. At worst it was 6.6 times the measured one in SrBi₂Ta₂O₉ and 3.5 times in Sn₂P₂S₆, or 1.9 and 2.3 times other published values, which we took up only after seeing those misses. No measurement tests the barrier or the field."}, "notes": ["The reference was relaxed with its symmetry held, and is given with its own axes, origin and order of sites.", "The reference is the top of the path. Another route could be easier.", "The values leave out spin–orbit coupling.", "The remaining notes are on the crystal's structure and ground state.", "The gap in r²SCAN+rVV10 is typically 20 to 30% too narrow, by our tests."], "values": {"spontaneous_polarisation_μC_per_cm2": 0, "switching_barrier_upper_bound_meV_per_atom": 5.7, "polar_well_depth_upper_bound_meV_per_atom": 5.7, "ideal_switching_field_upper_bound_MV_per_cm": null, "reference_band_gap_eV": 1.37, "reference_energy_above_the_crystal_meV_per_atom": 5.7, "reference_structure": {"space_group": "Cmce", "cell": {"a": 3.666, "b": 6.321, "c": 12.207}, "sites": [["Sn", "4a", 0, 0, 0], ["S", "8f", 0, 0.1657, 0.3799]]}}, "structure": {"cell": {"a": 3.661, "c": 11.942}, "sites": [["Sn", "2b", "1/3", "2/3", 0], ["S", "2a", 0, 0, 0.1227], ["S", "2b", "1/3", "2/3", 0.3774]], "relaxed_in": "r²SCAN+rVV10", "starting_structure": "a calculated one from the Materials Project"}, "ground_state": {"method": "r²SCAN+rVV10", "program": "dft", "energy_above_hull_meV_per_atom": 0, "magnetic_order": "none"}, "notes_on_the_results": {"notes": ["The polarisation is under 0.3 μC/cm², which the calculation doesn't resolve, and is given as 0. The polarisation is the change from the reference, a non-polar structure halfway to the reversed crystal, on the one branch that the Berry phase follows over 7 points of a path from there to the crystal, which are interpolated and not relaxed. It is the charge that this route carries, and one that moves other atoms, or turns whole molecules, can give another size or the opposite sign.", "No switching field is given, since that needs a clear barrier, and a polarisation that is sizeable and grows steadily all along the path.", "The path has a gap at every point that was calculated."]}, "run_times": {"this_property": ["r²SCAN+rVV10 relaxation (6 atoms, 64 k-points, 7 steps): 17 s on 4 vCPUs (AMD EPYC).", "r²SCAN+rVV10 relaxation (6 atoms, 300 k-points, 4 steps): 9 s on 16 vCPUs (AMD EPYC).", "r²SCAN+rVV10 single point with band energies, 3 runs (6 atoms, 60 k-points): from 4 s (bands at 29 k-points) to 6 s (bands at 103 k-points) on 4 vCPUs (AMD EPYC), summing to 14 s.", "r²SCAN+rVV10 single point with Berry-phase polarisation, 7 runs (6 atoms, 243 k-points): 11 to 36 s each on 4 vCPUs (AMD EPYC), summing to 2.0 min.", "Together these used 13 vCPU-minutes."]}}